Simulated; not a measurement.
{"formula": "TlNO3", "space_group": "Pnma", "property": "band gap", "method": {"name": "HSE06, without phonons or spin–orbit coupling, but for the values that name the coupling", "program": "dft", "known_error": "In our tests on crystals other than halides to which it gave 4 to 6 eV, HSE06 missed 14 measured band gaps by 0.4 eV on average, nearly always too narrow, and 28 edges of absorption by as much, either way."}, "notes": ["The nitrate ion also absorbs light near 4.1 eV, by an excitation within the ion, which a band gap leaves out (in water at 303 nm: Holliman et al., 2017, Sci. Rep. 7, 11105).", "HSE06's band edges were sought on its k-mesh, at points where the ground state's bands lie at or near their edges, and where its own levels pointed to a narrower gap. So a place that symmetry doesn't fix is usually taken from those bands, and is only rough.", "The change that spin–orbit coupling makes to the gap is from HSE06 made self-consistent with it.", "Coordinates of k are in the reciprocal axes of the conventional cell."], "structure": {"cell": {"a": 12.215, "b": 7.941, "c": 6.21}, "sites": [["Tl", "8d", 0.1261, 0.0047, 0.2094], ["N", "4c", 0.109, 0.25, 0.7367], ["N", "4c", 0.3608, 0.25, 0.1641], ["O", "4c", 0.0384, 0.25, 0.8866], ["O", "4c", 0.2917, 0.25, 0.011], ["O", "4c", 0.3265, 0.25, 0.3529], ["O", "4c", 0.4604, 0.25, 0.1201], ["O", "8d", 0.1428, 0.1128, 0.6655]], "relaxed_in": "r²SCAN", "starting_structure": "a measured one from the Crystallography Open Database"}, "values": {"band_gap_eV": 4.55, "gap_type": "indirect", "valence_top_at": "Γ", "conduction_bottom_at": "near k = (0, 0.4, 0.39)", "least_direct_gap_eV": 4.59, "least_direct_gap_at": "Γ", "band_gap_with_spin_orbit_eV": 4.42, "gap_type_with_spin_orbit": "direct, or nearly so", "least_direct_gap_with_spin_orbit_eV": 4.42}, "ground_state": {"method": "r²SCAN", "program": "dft", "energy_above_hull_meV_per_atom": 0, "band_gap_eV": 3.35, "band_gap_with_spin_orbit_eV": 3.25, "magnetic_order": "none"}, "run_times": {"this_property": ["HSE06 single point with band energies, 2 runs (40 atoms): 45 s (8 k-points, bands at 1 k-point) and 69 s (12 k-points, bands at 8 k-points) on 16 vCPUs (AMD EPYC).", "HSE06+SOC single point with band energies (40 atoms, 8 k-points, bands at 1 k-point): 3.6 min on 32 vCPUs (AMD EPYC).", "Together these used 2.4 vCPU-hours."]}}